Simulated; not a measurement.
{"formula": "ZrFeZn4", "space_group": "F-43m", "property": "band gap", "method": {"name": "HSE06, without phonons or spin–orbit coupling", "program": "dft", "known_error": "In our tests HSE06 closed several narrow gaps, of up to 0.3 eV, and an optical one of 0.75 eV. A zero can also be false where the real crystal has a lower symmetry."}, "notes": ["The remaining notes are on the crystal's structure and ground state.", "r²SCAN puts the magnetic metals Cr, Fe and Co too low in energy beside many of their compounds, so one that has been made can seem unstable, most of all where that element is among its competing phases.", "r²SCAN can give a metal moments that are too large, or that the real one lacks, and can choose the wrong order."], "caution": "The crystal's structure or ground state is in some doubt; see the notes after the results.", "values": {"band_gap_eV": 0.0}, "structure": {"cell": {"a": 7.068}, "sites": [["Zr", "4a", 0, 0, 0], ["Fe", "4c", 0.25, 0.25, 0.25], ["Zn", "16e", 0.6245, 0.6245, 0.6245]], "relaxed_in": "r²SCAN", "starting_structure": "a calculated one from the Alexandria database"}, "ground_state": {"method": "r²SCAN", "program": "dft", "energy_above_hull_meV_per_atom": 114, "band_gap_eV": 0.0, "magnetic_order": "antiferromagnetic"}, "notes_on_the_results": {"notes": ["The remaining notes are on the crystal's structure and ground state.", "In its magnetic order, a distortion strains the crystal by up to 0.5%, which is averaged out in the structure that is given."]}, "run_times": {"this_property": ["HSE06 single point with band energies (12 atoms, 108 k-points, bands at 8 k-points, spin-polarised): 2.3 min on 16 vCPUs (Intel Xeon).", "HSE06 single point (12 atoms, 108 k-points, spin-polarised): 84 s on 16 vCPUs (Intel Xeon).", "Together these used 59 vCPU-minutes."]}}